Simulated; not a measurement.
{"formula": "Y3Rh2AgIn3", "space_group": "P-62m", "property": "electric field gradients and quadrupole couplings", "method": {"name": "r²SCAN", "program": "dft", "known_error": "In our tests on 74 crystals, 83 quadrupole couplings of various elements lay typically 10% from the measured ones, and within 25% four times in five, though small ones can be far off."}, "notes": ["The gradients are for atoms at rest. Vzz is the tensor's principal value of largest size. A coupling is the size of eQVzz/h, for the isotope's tabulated quadrupole moment Q (Stone, IAEA, INDC(NDS)-0833, 2021).", "Spin–orbit coupling is left out, which can move the gradients at and beside In. In our tests it moved some heavy elements' by next to nothing, and Bi's in Bi₂Se₃ by over half."], "caution": "Some of these results are doubtful; see the notes after them.", "values": {"sites": {"Y": {"Vzz_1e21_V_per_m2": 4.71, "asymmetry": 0.73}, "Rh": {"Vzz_1e21_V_per_m2": 13.0, "asymmetry": 0.0}, "Ag": {"Vzz_1e21_V_per_m2": 3.29, "asymmetry": 0.0}, "In": {"Vzz_1e21_V_per_m2": -8.12, "asymmetry": 0.52, "Vzz_axis": "at right angles to c", "isotope": "115In", "quadrupole_coupling_size_MHz": 152, "highest_NQR_line_MHz": 24.7}}}, "structure": {"cell": {"a": 7.674, "c": 3.837}, "sites": [["Y", "3f", 0.4119, 0, 0], ["Rh", "2d", "1/3", "2/3", 0.5], ["Ag", "1a", 0, 0, 0], ["In", "3g", 0.7323, 0, 0.5]], "relaxed_in": "r²SCAN", "starting_structure": "a calculated one from the Open Quantum Materials Database"}, "ground_state": {"method": "r²SCAN", "program": "dft", "energy_above_hull_meV_per_atom": 13, "magnetic_order": "none"}, "notes_on_the_results": {"notes": ["By Löwdin's projections, In's p orbital along the axis of Vzz holds 0.88 electrons, and the two across it 0.78 each on average. These counts move charge from anions to cations, so they compare only between sites with like neighbours, and to about 0.03 electron. In our tests an imbalance of under 0.2 electron followed the gradient poorly.", "At Y, Rh and Ag, a coarser mesh of k-points may change the gradient by up to a quarter, or by 0.04 × 10²¹ V/m² where it is small."]}, "run_times": {"this_property": ["r²SCAN single point with electric field gradients (9 atoms, 2,541 k-points): 23 s on 16 vCPUs (AMD EPYC).", "r²SCAN single point with electric field gradients (9 atoms, 1,377 k-points): 43 s on 4 vCPUs (AMD EPYC).", "r²SCAN single point (9 atoms, 637 k-points): 33 s on 4 vCPUs (AMD EPYC).", "Together these used 11 vCPU-minutes."]}}